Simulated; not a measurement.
{"formula": "Ag2ZnSiTe4", "space_group": "I-4", "property": "spin–orbit splittings at the band edges", "method": {"name": "r²SCAN with spin–orbit coupling", "program": "dft", "known_error": "In our tests on 11 semiconductors with no atom heavier than tellurium, r²SCAN's split-off energies were typically 5% under the measured ones (in Carrier and Wei, arXiv:cond-mat/0403409), while its gaps are usually too narrow, and its spin splittings have had only one test against measurement (Sakano et al., arXiv:1205.3005)."}, "notes": ["The bands, and so the gap, were made self-consistent with spin–orbit coupling, with no atom moved.", "Coordinates of k are in the reciprocal axes of the conventional cell.", "The remaining notes are on the crystal's structure and ground state.", "r²SCAN+rVV10 puts Cu's and Ag's filled d levels too high, so such a compound's gap is typically 0.6 to 1.1 eV too narrow, and can close.", "With spin–orbit coupling a gap in r²SCAN+rVV10 is usually too narrow, so it needn't be nearer the real one than the gap without."], "structure": {"cell": {"a": 6.303, "c": 11.82}, "sites": [["Ag", "2a", 0, 0, 0], ["Ag", "2c", 0, 0.5, 0.25], ["Zn", "2b", 0, 0, 0.5], ["Si", "2d", 0, 0.5, 0.75], ["Te", "8g", 0.2242, 0.2593, 0.627]], "relaxed_in": "r²SCAN+rVV10", "starting_structure": "a calculated one, made by putting other elements into a structure from the Materials Project or the Crystallography Open Database and relaxing it with the learned potential PET-OMat"}, "values": {"r²SCAN_gap_without_the_coupling_eV": 1.12, "r²SCAN_gap_with_the_coupling_eV": 0.95, "valence_top_at": "near k = (0.02, 0, 0)", "conduction_bottom_at": "Γ", "valence_split_off_energy_eV": 0.67, "valence_spin_splitting_meV": 20, "valence_spin_splitting_coefficient_α_eV_Å": 0.45, "conduction_spin_splitting_meV": 0, "conduction_spin_splitting_coefficient_α_eV_Å": "under 0.05"}, "ground_state": {"method": "r²SCAN+rVV10", "program": "dft", "energy_above_hull_meV_per_atom": 1, "magnetic_order": "none"}, "notes_on_the_results": {"notes": ["Without the coupling, the valence edge at Γ has three levels within 167 meV. With it, the second pair of levels there lies 119 meV lower than the first, and the third 739 meV lower. That fits one threefold level which the crystal field has split, with a split-off energy of 667 meV, though the levels' orbitals weren't examined.", "Without the coupling, the conduction edge isn't a threefold level that lies clear of the other bands, so it gets no split-off energy.", "Spins at the valence edge: the band's two branches lie 20 meV apart. The edge lies 0.021 Å⁻¹ from Γ, where time reversal makes them meet, and 4.2 meV higher than the band there. Near Γ they part by 2αk, with a linear coefficient α of 0.45 eV Å across [0 0 1] and next to nothing along it. The spins turn the opposite way to k as k goes round the point, in Dresselhaus's pattern. Their component along any one axis makes up at most 50% of their squared length, with each direction of k weighted by its splitting squared.", "Spins at the conduction edge: the band's two branches lie within 1 meV of each other. Near Γ they have no splitting that is linear in k, or one with a coefficient under 0.05 eV Å."]}, "run_times": {"this_property": ["r²SCAN single point, 2 runs (8 atoms): 7 s (36 k-points) and 16 s (200 k-points) on 4 vCPUs (Intel Xeon).", "r²SCAN single point with band energies, 2 runs (8 atoms, 36 k-points): 11 s (bands at 18 k-points) and 23 s (bands at 62 k-points) on 4 vCPUs (Intel Xeon).", "r²SCAN+SOC single point with band energies (8 atoms, 36 k-points, with a search for the band edges): 1.7 min on 16 vCPUs (AMD EPYC).", "Together these used 30 vCPU-minutes."]}}